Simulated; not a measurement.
{"material": "amorphous SiO₂/largely crystalline HfO₂ with an oxide layer of 50% Ca and 50% Ta", "family": "dipole layers between amorphous silica and largely crystalline hafnia", "design": {"dopant": "Ta", "codopant": "Ca", "share": 50}, "added_cations_1e14_per_cm2": {"Ca": 3.63, "Ta": 3.63}, "method": "Learned potentials made this structure. NEP89 quenched the two films, and PET-MAD relaxed them, and then, with every mass set to 25 u, melted the middle of the stack at 5000 K, held it at 3200 K for 4.5 ps, cooled it to 1400 K in 9 ps and then to 100 K, and relaxed it. r²SCAN at 500 eV (PAW, Γ point, dipole correction) then relaxed it for up to 12 steps, towards 0.12 eV/Å. Atoms tagged 0 stayed where the potentials put them, and those tagged 2 moved as one body. The undoped stacks' and crystalline oxides' values were calculated beforehand in the DFT code, with the same PAW files. A threshold shift is the vacuum step of a blank, which is the same stack with a layer of HfO₂, less this stack's.", "check_against_measurements": "This method missed its check: for six elements, differences between mean shifts were 0.32 V off, where 0.25 was allowed and predicting no change gives 0.44. That supports a large change's direction, and not its size. The other quantities are unchecked. No measured shift was compared for Ca.", "limits": "There is no silicon channel, gate metal or fixed charge, and the layer was put at the interface by hand. The potentials have no explicit long-range electrostatics. PET-MAD's energies favour large dipoles more than r²SCAN's do, so it probably exaggerates differences between layers. The slab's free faces can set its gap. The melt's height is fixed by an assumed volume for each oxide, which the added thickness mostly repeats.", "note": "This is one small glass. Its step scatters from glass to glass by 0.6 to 1.2 V, depending on the layer, so only the mean of many is a prediction. A state's shares are as the DFT code divides it among the atoms, and another division would give other shares.", "zero_of_the_shifts": "The blank only adds HfO₂ to HfO₂, which should shift nothing, yet its vacuum step lies 0.26 ± 0.05 V from that of the stack with no layer, for an unknown cause. So the zero of these shifts is unsure by about that much, and those from the blank were mostly more negative than the measured ones.", "threshold_shift_of_all_cells_V": {"mean": -0.554, "standard_error": 0.076, "cells": 128, "mean_from_the_stack_with_no_layer": -0.289}, "r2SCAN": {"vacuum_step_hafnia_less_silica_eV": -1.573, "slab_gap_eV": 3.814, "highest_filled_state_shares": {"O": 0.94, "Si": 0.05, "Hf": 0.0, "Ta": 0.0, "Ca": 0.01}, "lowest_empty_state_shares": {"O": 0.37, "Si": 0.0, "Hf": 0.17, "Ta": 0.45, "Ca": 0.0}, "threshold_shift_V": 0.003, "largest_force_left_eV_per_angstrom": 0.068, "dopants": {"Ca": {"effective_coordination_number": 4.64, "oxygen_bond_angstrom": 2.32, "share_of_its_oxygens_on_Si": 0.19, "share_of_its_oxygens_on_Hf": 0.62}, "Ta": {"effective_coordination_number": 4.51, "oxygen_bond_angstrom": 1.899, "share_of_its_oxygens_on_Si": 0.06, "share_of_its_oxygens_on_Hf": 0.67}}, "Si_O_Si_bridges": 46, "oxygens_on_one_Si": 4, "O_O_bonds": 0}, "structure_from_the_learned_potentials": {"cell_angstrom": [10.5, 10.5, 29.0], "elements": "O Si Si O O Si Si O O Si O O O O O O Si Si O O O O O Si O O O O O Si O O Si Si Si O O O O O Si O Si O O Si O Si O O O O O O Si Si Si O Si O Si O O O O O Si Si Si O O O O O O O Hf O O Hf Hf O Hf O Hf O O Hf O O O Hf O O Hf O Hf O O Hf O O O O Hf O O O Hf Hf O O O Hf O Hf O Hf O O O Hf O Hf O Hf O O O Hf O O Hf O O Hf O Hf O O O Hf O O O O Ta Ca O O Ta Ca Ca O O Ta Ta O Ca O O O O O O O", "tags": "0111011010010010000011001111000001011000110100110100011000110100110110001221211212112121121222211112112222122112222121112112211212111221221121221111111111111111111111", "positions_angstrom": [[3.617, 1.126, 7.27], [0.222, 1.18, 11.601], [7.931, 0.891, 11.682], [7.925, 0.963, 10.052], [2.63, 7.328, 5.443], [6.645, 4.72, 10.804], [3.043, 1.536, 11.375], [6.095, 4.151, 5.68], [8.518, 7.622, 10.568], [1.507, 3.139, 6.066], [9.418, 0.23, 5.897], [2.176, 8.438, 9.918], [2.141, 4.634, 5.827], [0.182, 6.115, 5.889], [6.156, 3.299, 10.097], [10.441, 2.784, 5.734], [6.279, 2.517, 5.871], [1.749, 6.162, 6.219], [7.219, 9.412, 6.749], [8.988, 1.961, 7.82], [3.255, 10.443, 11.544], [9.284, 1.695, 12.167], [2.459, 2.173, 5.169], [8.832, 9.543, 6.85], [6.278, 4.254, 12.325], [4.518, 8.232, 11.048], [8.204, 5.014, 10.538], [2.162, 8.293, 12.517], [9.32, 8.074, 6.454], [2.61, 7.685, 8.539], [4.846, 8.746, 6.21], [6.202, 2.205, 7.469], [6.778, 5.261, 6.671], [8.475, 8.267, 12.037], [9.443, 6.507, 6.825], [0.021, 1.12, 9.976], [6.647, 1.565, 12.342], [1.699, 2.822, 7.661], [9.465, 6.393, 8.457], [7.808, 2.2, 5.419], [0.747, 8.879, 13.083], [5.86, 6.094, 10.454], [3.26, 8.761, 5.986], [9.923, 7.977, 12.75], [5.09, 1.649, 5.154], [9.194, 1.832, 6.195], [2.942, 1.708, 9.778], [3.022, 8.864, 11.254], [9.324, 9.931, 8.348], [0.06, 5.888, 10.931], [3.969, 6.852, 8.852], [2.619, 8.9, 7.464], [6.53, 4.688, 8.171], [0.478, 10.234, 12.253], [5.645, 2.786, 12.742], [3.077, 2.262, 8.297], [6.088, 8.315, 7.116], [6.265, 6.781, 6.626], [9.286, 6.213, 10.073], [1.573, 2.02, 11.957], [3.602, 1.123, 5.639], [4.18, 2.451, 12.066], [8.343, 5.433, 6.326], [1.749, 6.509, 7.827], [8.016, 9.809, 12.084], [9.559, 1.331, 17.879], [5.746, 3.326, 8.548], [9.199, 0.895, 9.042], [5.162, 7.385, 9.805], [5.972, 8.356, 8.749], [3.092, 10.142, 5.136], [4.138, 3.494, 8.397], [1.434, 7.84, 18.355], [0.296, 7.878, 21.84], [0.345, 9.629, 23.795], [1.436, 9.607, 20.226], [1.711, 9.627, 22.32], [5.498, 2.891, 14.328], [4.09, 2.74, 16.812], [6.96, 2.621, 22.338], [10.474, 7.922, 19.755], [5.548, 0.876, 21.85], [5.892, 2.166, 16.112], [4.262, 9.65, 20.087], [9.551, 4.372, 23.431], [6.338, 6.103, 20.268], [8.404, 9.625, 23.86], [2.688, 2.711, 18.244], [3.986, 7.498, 18.785], [8.071, 4.37, 22.052], [9.928, 1.084, 15.087], [6.96, 6.122, 22.338], [3.146, 9.626, 23.854], [8.405, 6.125, 23.86], [1.71, 2.626, 22.317], [6.807, 9.681, 20.166], [5.749, 7.986, 19.723], [4.252, 2.387, 19.569], [6.006, 0.282, 15.614], [6.963, 9.623, 22.334], [3.941, 4.811, 18.806], [1.865, 0.753, 18.29], [5.59, 2.621, 23.811], [5.544, 4.37, 21.852], [1.71, 6.128, 22.32], [2.826, 7.878, 22.036], [9.393, 6.18, 19.636], [8.074, 7.873, 22.047], [9.55, 7.874, 23.43], [0.067, 4.353, 19.689], [1.528, 4.457, 18.262], [5.545, 7.866, 21.851], [8.404, 2.62, 23.864], [9.552, 0.874, 23.429], [5.59, 6.119, 23.811], [1.011, 7.558, 16.07], [0.294, 4.376, 21.839], [5.458, 0.762, 19.666], [8.004, 8.835, 15.485], [5.18, 8.098, 15.102], [0.347, 2.627, 23.796], [5.56, 4.233, 19.775], [6.754, 2.577, 20.226], [4.293, 4.375, 23.432], [5.589, 9.623, 23.801], [2.849, 9.426, 18.67], [6.874, 4.409, 18.29], [2.828, 0.875, 22.034], [1.461, 2.643, 20.09], [4.293, 7.874, 23.432], [1.502, 6.099, 20.189], [10.223, 3.871, 14.633], [0.172, 0.895, 19.608], [2.824, 4.379, 22.036], [0.346, 6.125, 23.797], [8.262, 6.086, 17.771], [0.299, 0.881, 21.838], [4.294, 0.874, 23.431], [9.552, 9.604, 19.35], [9.451, 2.647, 20.036], [8.077, 0.873, 22.044], [8.075, 2.69, 18.521], [3.147, 2.626, 23.847], [3.147, 6.128, 23.852], [9.426, 4.218, 17.898], [0.785, 9.056, 14.68], [2.63, 6.122, 18.517], [8.084, 9.834, 17.551], [7.5, 7.36, 13.015], [2.65, 9.027, 16.564], [6.988, 7.544, 14.855], [1.914, 4.422, 15.325], [1.482, 0.46, 15.743], [1.227, 2.621, 16.523], [6.67, 1.246, 18.059], [4.41, 9.738, 15.815], [9.815, 2.636, 15.947], [3.455, 0.267, 14.705], [10.049, 5.521, 13.039], [0.916, 6.297, 14.622], [2.52, 6.213, 16.647], [9.787, 7.242, 17.116], [7.853, 2.763, 16.314], [7.49, 6.053, 15.828], [4.492, 10.338, 17.72], [7.072, 7.702, 18.201]]}, "structure_after_r2SCAN": {"cell_angstrom": [10.5, 10.5, 29.0], "elements": "O Si Si O O Si Si O O Si O O O O O O Si Si O O O O O Si O O O O O Si O O Si Si Si O O O O O Si O Si O O Si O Si O O O O O O Si Si Si O Si O Si O O O O O Si Si Si O O O O O O O Hf O O Hf Hf O Hf O Hf O O Hf O O O Hf O O Hf O Hf O O Hf O O O O Hf O O O Hf Hf O O O Hf O Hf O Hf O O O Hf O Hf O Hf O O O Hf O O Hf O O Hf O Hf O O O Hf O O O O Ta Ca O O Ta Ca Ca O O Ta Ta O Ca O O O O O O O", "tags": "0111011010010010000011001111000001011000110100110100011000110100110110001221211212112121121222211112112222122112222121112112211212111221221121221111111111111111111111", "positions_angstrom": [[3.617, 1.126, 7.27], [0.254, 1.126, 11.58], [7.969, 0.835, 11.679], [7.949, 0.942, 10.056], [2.63, 7.328, 5.443], [6.669, 4.697, 10.795], [3.076, 1.508, 11.369], [6.095, 4.151, 5.68], [8.583, 7.588, 10.563], [1.507, 3.139, 6.066], [9.418, 0.23, 5.897], [2.191, 8.444, 9.915], [2.141, 4.634, 5.827], [0.182, 6.115, 5.889], [6.176, 3.279, 10.088], [10.441, 2.784, 5.734], [6.279, 2.517, 5.871], [1.749, 6.162, 6.219], [7.219, 9.412, 6.749], [8.988, 1.961, 7.82], [3.306, 10.419, 11.537], [9.324, 1.623, 12.177], [2.459, 2.173, 5.169], [8.832, 9.543, 6.85], [6.304, 4.211, 12.311], [4.547, 8.206, 11.043], [8.225, 4.987, 10.519], [2.22, 8.244, 12.499], [9.32, 8.074, 6.454], [2.61, 7.685, 8.539], [4.846, 8.746, 6.21], [6.202, 2.205, 7.469], [6.778, 5.261, 6.671], [8.532, 8.213, 12.036], [9.443, 6.507, 6.825], [0.046, 1.114, 9.958], [6.675, 1.504, 12.326], [1.699, 2.822, 7.661], [9.465, 6.393, 8.457], [7.808, 2.2, 5.419], [0.805, 8.835, 13.055], [5.877, 6.07, 10.446], [3.26, 8.761, 5.986], [9.98, 7.92, 12.761], [5.09, 1.649, 5.154], [9.194, 1.832, 6.195], [2.966, 1.698, 9.778], [3.061, 8.845, 11.241], [9.324, 9.931, 8.348], [0.109, 5.824, 10.889], [3.969, 6.852, 8.852], [2.619, 8.9, 7.464], [6.53, 4.688, 8.171], [0.52, 10.156, 12.177], [5.69, 2.736, 12.726], [3.077, 2.262, 8.297], [6.088, 8.315, 7.116], [6.265, 6.781, 6.626], [9.321, 6.171, 10.064], [1.602, 1.964, 11.961], [3.602, 1.123, 5.639], [4.207, 2.42, 12.082], [8.343, 5.433, 6.326], [1.749, 6.509, 7.827], [8.061, 9.753, 12.076], [9.764, 1.278, 17.818], [5.746, 3.326, 8.548], [9.215, 0.894, 9.037], [5.177, 7.363, 9.796], [5.972, 8.356, 8.749], [3.092, 10.142, 5.136], [4.138, 3.494, 8.397], [1.6, 7.773, 18.279], [0.478, 7.812, 21.784], [0.527, 9.564, 23.738], [1.621, 9.535, 20.168], [1.893, 9.562, 22.264], [5.583, 2.837, 14.316], [4.314, 2.687, 16.823], [7.142, 2.555, 22.282], [10.67, 7.858, 19.713], [5.73, 0.81, 21.794], [6.098, 2.13, 16.076], [4.439, 9.588, 20.037], [9.733, 4.306, 23.374], [6.528, 6.035, 20.206], [8.585, 9.56, 23.804], [2.88, 2.67, 18.212], [4.169, 7.437, 18.733], [8.253, 4.305, 21.995], [10.14, 1.091, 15.015], [7.141, 6.056, 22.282], [3.328, 9.56, 23.798], [8.587, 6.059, 23.804], [1.892, 2.561, 22.261], [6.994, 9.614, 20.107], [5.945, 7.914, 19.656], [4.448, 2.32, 19.534], [6.208, 0.24, 15.577], [7.145, 9.557, 22.277], [4.104, 4.749, 18.8], [2.061, 0.702, 18.244], [5.771, 2.555, 23.754], [5.726, 4.305, 21.796], [1.891, 6.062, 22.263], [3.008, 7.812, 21.98], [9.591, 6.125, 19.551], [8.256, 7.807, 21.99], [9.732, 7.808, 23.374], [0.25, 4.298, 19.637], [1.701, 4.406, 18.214], [5.727, 7.801, 21.795], [8.586, 2.555, 23.807], [9.734, 0.809, 23.372], [5.772, 6.054, 23.754], [1.218, 7.496, 15.979], [0.476, 4.311, 21.782], [5.643, 0.694, 19.613], [8.158, 8.735, 15.434], [5.328, 8.039, 15.11], [0.529, 2.561, 23.739], [5.745, 4.16, 19.718], [6.95, 2.513, 20.174], [4.475, 4.309, 23.376], [5.771, 9.558, 23.745], [3.037, 9.358, 18.614], [7.054, 4.325, 18.228], [3.01, 0.81, 21.978], [1.652, 2.589, 20.036], [4.475, 7.808, 23.376], [1.686, 6.057, 20.135], [10.417, 3.877, 14.62], [0.367, 0.828, 19.543], [3.006, 4.314, 21.98], [0.528, 6.059, 23.74], [8.452, 6.006, 17.68], [0.481, 0.815, 21.782], [4.476, 0.808, 23.374], [9.762, 9.53, 19.24], [9.644, 2.583, 19.99], [8.258, 0.808, 21.987], [8.268, 2.624, 18.481], [3.329, 2.561, 23.79], [3.329, 6.062, 23.795], [9.619, 4.138, 17.837], [0.887, 9.031, 14.649], [2.807, 6.067, 18.457], [8.253, 9.8, 17.458], [7.552, 7.288, 12.981], [2.83, 8.985, 16.503], [7.116, 7.45, 14.836], [2.161, 4.384, 15.216], [1.67, 0.419, 15.684], [1.453, 2.59, 16.455], [6.866, 1.186, 18.008], [4.603, 9.712, 15.769], [10.029, 2.622, 15.915], [3.647, 0.252, 14.668], [10.212, 5.488, 13.016], [1.18, 6.271, 14.505], [2.719, 6.141, 16.589], [9.996, 7.083, 16.959], [8.055, 2.706, 16.25], [7.625, 5.942, 15.784], [4.7, 10.253, 17.679], [7.276, 7.629, 18.14]]}, "run_times": ["melt and quench of 2 cells with the learned potential PET-MAD, 64 runs (166 atoms): 2,098 to 5,606 s each on 4 vCPUs (AMD EPYC, Intel Xeon).", "r²SCAN relaxation, 128 runs (166 atoms): 123 to 838 s each on 16 vCPUs (AMD EPYC, Intel Xeon).", "HSE06 single point, 4 runs (166 atoms): 647 to 908 s each on 16 vCPUs (AMD EPYC, Intel Xeon)."]}